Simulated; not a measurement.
{"film": "hydrogenated amorphous silicon carbonitride (SiCN:H) with 21% H", "guest": "Mn", "charge": "+1", "method": "Plane-wave PAW DFT in our DFT code, at Γ, in fixed periodic cells with one added atom of the guest. Many starts were proposed by a learned potential, and r²SCAN found every structure here, with a cutoff of 330 eV, coarse grids and a held total spin. Energies are single points at those structures, with a free spin and the program's search for lower electronic states, in r²SCAN, r²SCAN+rVV10 and PBEsol at 570 eV, and in HSE06 and DD-PBE0 at 510 eV. (The cutoffs are smooth, and the program's warnings quote their upper ends, 10% higher.) Another method may prefer another site, spin or path than r²SCAN's. DD-PBE0 is PBE0 with 1/ε∞ of exact exchange, here 0.23. A full shell with a wide gap was tested for a magnetic state only in r²SCAN. There is no spin–orbit coupling, and no thermal or zero-point term. A cell's highest filled and lowest empty Kohn–Sham levels are given where they lie at the guest, shifted for its images, which can put them outside the gap.", "cells": "The film is modelled by 5 periodic cells, with no surface, which were chosen from 12 for a low energy and a wide gap. Each was built from chosen groups, with no dangling bond, by Wooten, Winer and Weaire's bond switching on our own rough springs, at a chosen 2.35 g/cm³, so its chemistry is assumed, and a deposited film has more defects. The learned potential PET-MAD-S 1.6 then relaxed each, with or without a brief anneal, and kept whichever of 60 or more local disturbances lowered it, and r²SCAN+rVV10 relaxed it to zero stress. This record uses 2 of them. Once relaxed, the first has one twofold N.", "check_against_measurements": "This film and charge haven't been checked. In the method's main check, which it missed, singly charged ions' barriers in SiO₂ and As₂Se₃ were about a quarter too low. Six looser comparisons were from 56% too low to 31% too high, and four disputed or doubtful measurements were missed by factors of 2 to 9.", "known_errors": "Cells' barriers scatter by a median 21% of their mean. A missed chain leaves a barrier too high, and a missed site too low. Searched twice as hard from another seed, 11 barriers under 2.8 eV moved by a mean of 7% (37% at worst). Higher ones are usually too high: 11 moved by a mean of 12% (39% at worst), mostly downwards. The RPA, at r²SCAN's structures, differed from 113 full shells' barriers by a mean of 4%, and VASP's r²SCAN from 14 barriers by 1%. In cells four times as large, 9 barriers at charge +1 moved by a mean of 1.4%, and 3 other saddles weren't found again. Real films have rarer and deeper traps, and other defects, than a few small cells do.", "film_alone": {"atoms_in_a_cell": {"Si": 46, "N": 32, "C": 26, "H": 28}, "density_g_per_cm3": 2.51, "r²SCAN_permittivity_at_Γ_as_a_median_of_three_cells": {"static": 7.48, "optical": 4.29}, "gap_at_Γ_eV": {"r²SCAN": 3.16, "r²SCAN+rVV10": 3.14, "PBEsol": 2.68, "HSE06": 3.91, "DD-PBE0": 4.5}, "flaws_summed_over_these_cells": {"N with 2 bonds": 1, "C with 5 bonds": 1, "Si with 5 bonds": 1, "N with 4 bonds": 1}}, "definitions": "A cell's barrier is the highest top on the lowest chain of hops found that takes the guest from its lowest site to a site at least 10 Å away, and counts from the lowest site. The search, in r²SCAN, pulled the guest from the low sites in many directions, ran elastic bands between some of them, converged the saddles that mattered, and relaxed to both sides of each. The other methods were run only at the first site and r²SCAN's one or two highest tops, so they can miss their own highest. It's that atom's own barrier, with no field and no other defect. The charge is the whole cell's, and the barrier has no correction for its images. The film's strain energy is that of its atoms as they stand, with the guest taken away, over the untouched film. Its lasting change compares the last site with the first, each emptied and relaxed. Two of the film's atoms count as bonded up to 0.33 Å over their covalent radii's sum, unless both are Si, Ge, B or P and they share two or more N, O or C neighbours. A bond is listed as broken or made only if their distance also changes by over 0.5 Å, and a metal's contacts with metals, Si or Ge aren't listed.", "this_charge's_mean_energy_over_the_stablest_at_mid-gap_eV": {"r²SCAN": 0.23, "HSE06": 0.0}, "mean_barrier_eV": {"r²SCAN": 3.09, "r²SCAN+rVV10": 3.07, "PBEsol": 2.8, "HSE06": 2.91, "DD-PBE0": 2.91}, "methods_spread_percent_of_r²SCAN's": 9, "methods_agree_on_the_cells'_order": true, "rates": {"about": "log₁₀ of the rate a second of such a move, from each method's mean barrier, with an assumed prefactor of 10¹³ a second, no field, and the film and the charge unchanged. An error of 0.2 eV is 1.5 powers of ten at 400 °C.", "100 °C": {"r²SCAN": -28.7, "r²SCAN+rVV10": -28.5, "PBEsol": -24.8, "HSE06": -26.3, "DD-PBE0": -26.3, "r²SCAN's_slowest_and_fastest_cells": [-33.8, -23.8]}, "400 °C": {"r²SCAN": -10.1, "r²SCAN+rVV10": -10.0, "PBEsol": -8.0, "HSE06": -8.8, "DD-PBE0": -8.8, "r²SCAN's_slowest_and_fastest_cells": [-12.9, -7.4]}}, "by_cell": {"cell 1": {"search": "8 paths that a learned potential proposed, 538 pulls (212 of them drawing together atoms of the film that had lost a bond) and 12 bands met 253 sites and 51 converged saddles, in 24,929 force calls, of which the last 7,360 gained little or nothing.", "barrier_eV": {"r²SCAN": 3.46, "r²SCAN+rVV10": 3.46, "PBEsol": 3.2, "HSE06": 3.2, "DD-PBE0": 3.22}, "r²SCAN": {"lowest_site": {"film's_bonds_changed": {"broken": {"Si–N": 6, "Si–C": 3}, "made": {"Si–N": 4, "Si–C": 2}}, "neighbours_Å": "N 1.83, N 1.88, Si 2.40", "guest's_Bader_charge_e": 1.06, "cell's_moment_μB": 4.0, "guest's_Hirshfeld_moment_μB": 3.83, "highest_filled_level": {"over_the_film's_valence_edge_eV": 0.16, "share_on_the_guest": 0.47}, "lowest_empty_level": {"over_the_film's_valence_edge_eV": 2.27, "share_on_the_guest": 0.32}, "film's_strain_energy_eV": 0.7, "atoms_within_3.6_Å_of_the_guest_xyz": "N -1.40 0.74 -0.93; N -0.20 -0.52 1.79; Si 0.89 2.06 0.85; H 1.46 -1.49 -1.91; H 0.90 -0.14 -2.89; Si -2.74 1.38 0.08; H 2.92 1.20 0.11; N 2.56 1.58 0.99; Si -0.21 0.57 3.12; Si -0.42 -2.13 2.33; H -1.56 -1.39 -2.44; H 2.44 -2.06 0.94; H -0.56 -3.09 1.21; Si -1.84 1.88 -2.16; C 1.26 -1.16 -2.94; C 0.02 2.35 2.54"}, "highest_top": {"distance_from_the_lowest_site_Å": 4.9, "film's_bonds_changed_since_then": {"made": {"Si–N": 2}}, "neighbours_Å": "H 1.89, H 2.18, N 2.29, N 2.52", "guest's_Bader_charge_e": 1.03, "cell's_moment_μB": 4.0, "guest's_Hirshfeld_moment_μB": 4.05, "highest_filled_level": {"over_the_film's_valence_edge_eV": 1.68, "share_on_the_guest": 0.48}, "film's_strain_energy_eV": -0.34, "atoms_within_3.6_Å_of_the_guest_xyz": "H 1.08 1.28 0.88; H 0.23 -0.82 -2.00; N -0.85 1.61 -1.39; C 2.00 1.14 0.24; H -1.00 -1.79 -1.10; H 1.33 -1.32 1.64; N 0.46 -1.20 2.17; C -0.58 -1.56 -2.10; H -2.02 1.83 1.09; Si 1.87 1.65 -1.63; N 2.57 -1.22 -1.20; H -2.28 -1.33 1.69; Si 0.49 0.42 3.07; Si 3.17 -0.33 0.07; Si -0.32 3.16 -1.17; N 1.34 0.89 -3.06"}, "hops": [{"top_eV": 3.39, "neighbours_at_the_top_Å": "H 1.80, N 2.06, N 2.10", "next_site_eV": 2.85, "neighbours_there_Å": "H 1.75, N 2.18, N 2.27, C 2.40, Si 2.64", "guest_moves_Å": 3.5, "film's_largest_move_Å": 1.3}, {"top_eV": 3.46, "neighbours_at_the_top_Å": "H 1.89, H 2.18, N 2.29, N 2.52", "next_site_eV": 2.49, "neighbours_there_Å": "N 2.03, H 2.06, N 2.30", "guest_moves_Å": 4.5, "film's_largest_move_Å": 1.3, "lesser_sites_passed": 3}, {"top_eV": 3.08, "neighbours_at_the_top_Å": "N 2.04, H 2.09, N 2.30, N 2.61", "next_site_eV": 2.34, "neighbours_there_Å": "H 1.79, N 2.01, N 2.58", "guest_moves_Å": 0.4, "film's_largest_move_Å": 0.9, "lesser_sites_passed": 1}, {"top_eV": 3.43, "neighbours_at_the_top_Å": "H 1.71, H 1.78, N 2.15", "next_site_eV": 2.21, "neighbours_there_Å": "H 1.86, H 2.04, N 2.10, N 2.23, N 2.49, Si 2.54", "guest_moves_Å": 3.8, "film's_largest_move_Å": 1.1, "lesser_sites_passed": 2}, {"top_eV": 3.42, "top_is": "the highest point of a pull or a band, as no saddle converged", "neighbours_at_the_top_Å": "H 1.66, N 2.17, C 2.24, Si 2.26, Si 2.27, N 2.62", "next_site_eV": 1.83, "neighbours_there_Å": "H 1.69, N 2.06, C 2.16, N 2.23, Si 2.28, N 2.49", "guest_moves_Å": 1.0, "film's_largest_move_Å": 2.8}, {"top_eV": 3.39, "neighbours_at_the_top_Å": "H 1.71, C 2.04, Si 2.22, Si 2.27, N 2.34, N 2.56", "next_site_eV": 2.13, "neighbours_there_Å": "H 1.67, N 1.94, N 2.19, N 2.23, Si 2.28, N 2.62", "guest_moves_Å": 2.5, "film's_largest_move_Å": 0.6, "lesser_sites_passed": 1}], "film's_bonds_changed_at_the_end": {"broken": {"Si–N": 2, "Si–H": 1}, "made": {"Si–N": 5, "Si–H": 1}}, "lasting_change_in_the_film_eV": -1.47}}, "cell 2": {"search": "6 paths that a learned potential proposed, 279 pulls (44 of them drawing together atoms of the film that had lost a bond) and 6 bands met 103 sites and 34 converged saddles, in 12,186 force calls, of which the last 3,672 gained little or nothing.", "barrier_eV": {"r²SCAN": 2.72, "r²SCAN+rVV10": 2.68, "PBEsol": 2.41, "HSE06": 2.63, "DD-PBE0": 2.59}, "r²SCAN": {"lowest_site": {"film's_bonds_changed": {"broken": {"Si–N": 3}, "made": {"Si–N": 1}}, "neighbours_Å": "H 1.93, N 2.03, N 2.08, N 2.35, Si 2.51", "guest's_Bader_charge_e": 1.23, "cell's_moment_μB": 4.0, "guest's_Hirshfeld_moment_μB": 3.97, "highest_filled_level": {"over_the_film's_valence_edge_eV": -0.05, "share_on_the_guest": 0.12}, "lowest_empty_level": {"over_the_film's_valence_edge_eV": 1.4, "share_on_the_guest": 0.23}, "film's_strain_energy_eV": 3.21, "atoms_within_3.6_Å_of_the_guest_xyz": "H 0.44 1.74 -0.70; N -1.25 -1.34 0.88; N -0.15 -0.27 -2.06; N 1.32 -1.94 -0.13; Si 0.75 0.18 2.38; H -1.83 1.80 -0.06; Si 0.31 1.36 -2.20; Si -0.38 -2.59 0.03; H -0.70 2.36 1.19; C -1.64 2.55 0.69; Si 2.21 -1.83 1.41; H -2.75 0.80 -1.62; Si -1.76 -1.10 2.56; Si -0.05 -1.84 -2.77; C -0.80 0.40 3.22; C 3.07 -0.20 1.31; C 1.08 -1.64 2.77"}, "highest_top": {"distance_from_the_lowest_site_Å": 4.8, "film's_bonds_changed_since_then": {"broken": {"Si–N": 1}, "made": {"Si–N": 3}}, "neighbours_Å": "H 1.85, H 2.03, N 2.08, Si 2.33, C 2.44", "guest's_Bader_charge_e": 0.88, "cell's_moment_μB": 4.0, "guest's_Hirshfeld_moment_μB": 3.66, "highest_filled_level": {"over_the_film's_valence_edge_eV": 1.05, "share_on_the_guest": 0.61}, "lowest_empty_level": {"over_the_film's_valence_edge_eV": 2.1, "share_on_the_guest": 0.49}, "film's_strain_energy_eV": 0.64, "atoms_within_3.6_Å_of_the_guest_xyz": "H 1.00 0.57 1.45; H 0.49 1.08 -1.65; N -1.00 -1.80 -0.26; Si -0.65 2.20 0.41; C 0.98 1.70 1.28; C -2.03 0.74 1.14; C -0.31 1.86 -1.56; Si -2.56 -1.04 0.36; Si 0.39 -2.81 0.46; H -2.57 -0.07 -1.65; Si -1.23 -1.94 -2.04; H 1.87 2.09 -1.47; C -2.02 -0.36 -2.55; H 0.16 -2.69 1.91; H 0.20 2.78 -1.87; Si -1.69 0.30 2.92; H 0.94 -2.79 -1.71; N 2.23 -2.56 0.34; Si 2.81 1.86 0.63; C 0.47 -2.33 -2.57; Si -1.53 1.35 -2.89; N 3.36 0.30 1.16; H 2.92 0.14 2.06"}, "hops": [{"top_eV": 0.35, "neighbours_at_the_top_Å": "H 1.84, N 2.01, N 2.17, N 2.23, Si 2.29", "next_site_eV": 0.09, "neighbours_there_Å": "N 2.07, N 2.16, H 2.17, C 2.30, Si 2.38, Si 2.59", "guest_moves_Å": 1.2, "film's_largest_move_Å": 1.0, "lesser_sites_passed": 1}, {"top_eV": 1.5, "neighbours_at_the_top_Å": "H 1.86, N 2.23, Si 2.46, C 2.64, C 2.69", "next_site_eV": 0.6, "neighbours_there_Å": "H 1.98, N 2.00, N 2.15, Si 2.36, C 2.40", "guest_moves_Å": 2.8, "film's_largest_move_Å": 0.8, "lesser_sites_passed": 1}, {"top_eV": 1.75, "top_is": "the highest point of a pull or a band, as no saddle converged", "neighbours_at_the_top_Å": "N 1.82, H 2.04, N 2.15, Si 2.52", "next_site_eV": 1.47, "neighbours_there_Å": "N 1.91, H 2.04, N 2.33, Si 2.45, N 2.70", "guest_moves_Å": 1.6, "film's_largest_move_Å": 1.9}, {"top_eV": 2.72, "neighbours_at_the_top_Å": "H 1.85, H 2.03, N 2.08, Si 2.33, C 2.44", "next_site_eV": 1.84, "neighbours_there_Å": "C 2.04, C 2.14, H 2.18, Si 2.25, N 2.34", "guest_moves_Å": 3.1, "film's_largest_move_Å": 1.5}, {"top_eV": 2.7, "neighbours_at_the_top_Å": "H 1.86, N 2.02, N 2.31, Si 2.63, C 2.68", "next_site_eV": 0.89, "neighbours_there_Å": "N 1.90, N 2.09, H 2.12, Si 2.33", "guest_moves_Å": 4.1, "film's_largest_move_Å": 0.9}, {"top_eV": 1.19, "neighbours_at_the_top_Å": "N 2.24, N 2.29, Si 2.34, N 2.55", "next_site_eV": 0.4, "neighbours_there_Å": "N 1.88, N 2.09, N 2.16, Si 2.41", "guest_moves_Å": 2.1, "film's_largest_move_Å": 1.6, "lesser_sites_passed": 1}], "film's_bonds_changed_at_the_end": {"broken": {"Si–N": 2}, "made": {"Si–N": 3}}, "lasting_change_in_the_film_eV": -1.32}}}, "doubts": ["Some of these results are doubtful; see the notes after them."], "notes_on_the_results": {"doubts": ["At the lowest site in cell 1, the guest binds to or undoes a flaw of the cell's own (C with 5 bonds, N with 2 bonds), which may hold some of the charge, and may be rarer in a real film.", "At the lowest site in cell 2, the guest binds to or undoes a flaw of the cell's own (N with 4 bonds, Si with 5 bonds), which may hold some of the charge, and may be rarer in a real film."]}, "run_times": ["further relaxations at one charge, in r²SCAN at the searches' cutoff, in our DFT code, 2 runs (133 atoms): 97 to 173 s each on one H100.", "a stretch of the search for hops, in r²SCAN at the searches' cutoff, in our DFT code, 5 runs (133 atoms): 84 to 4,231 s each on one H100.", "searches for saddles and their ends with a learned potential, and not DFT, 4 runs (133 atoms): 286 to 487 s each on one shared H100.", "saddles from proposed paths, in r²SCAN at the searches' cutoff, in our DFT code, 2 runs (133 atoms): 186 to 370 s each on one H100.", "single points in r²SCAN, with the search for lower states, in our DFT code, 8 runs (132 to 133 atoms): 52 to 790 s each on 8 vCPUs (AMD EPYC 9755).", "single points in r²SCAN, then r²SCAN+rVV10, then PBEsol, with the search for lower states, in our DFT code, 6 runs (133 atoms): 235 to 297 s each on 8 vCPUs (AMD EPYC 9755).", "single points in HSE06, then DD-PBE0, with the search for lower states, in our DFT code, 6 runs (133 atoms): 27 to 53 s each on one H100.", "relaxations of the film with the guest taken out, in r²SCAN at the searches' cutoff, in our DFT code, 2 runs (132 atoms): 260 to 302 s each on 4 vCPUs (AMD EPYC 9755).", "bands that could complete a lower chain, in r²SCAN at the searches' cutoff, in our DFT code (133 atoms): 17 s on one H100."]}